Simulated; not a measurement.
{"formula": "V2Ni9Rh", "space_group": "P4/mmm", "property": "plasma frequency and Fermi velocity", "method": {"name": "r²SCAN", "program": "The DFT code and BoltzTraP2 26.3.1", "known_error": "In our tests on 28 metals, its plasma frequencies missed the measured ones by 13% in the median and were mostly too high, most of all in the magnets Fe and FeSn, at 1.7 and 2.6 times the measured."}, "notes": ["BoltzTraP2 interpolated the bands from 6550 irreducible k-points. The sums over the Fermi surface are at 300 K, without spin–orbit coupling. The plasma frequency is Drude's, unscreened. All electrons are taken to have one mean free path λ, which isn't calculated. Correlations that make electrons heavier are left out.", "These are the figures of the magnetic order that is given, and can change much with that order."], "caution": "The crystal's structure or ground state is in some doubt; see the notes after the results.", "structure": {"cell": {"a": 3.547, "c": 10.536}, "sites": [["V", "2g", 0, 0, 0.3297], ["Ni", "1c", 0.5, 0.5, 0], ["Ni", "2e", 0, 0.5, 0.5], ["Ni", "2h", 0.5, 0.5, 0.3375], ["Ni", "4i", 0, 0.5, 0.1758], ["Rh", "1a", 0, 0, 0]], "relaxed_in": "r²SCAN", "starting_structure": "a calculated one from the Alexandria database"}, "values": {"plasma_frequency_eV": 2.18, "rms_fermi_velocity_1e5_m_per_s": 1.77, "resistivity_times_mean_free_path_1e-16_ohm_m2": 20.4, "lowest_plasma_frequency_eV": 1.35, "highest_plasma_frequency_eV": 2.5, "resistivity_times_mean_free_path_along_best_axis_1e-16_ohm_m2": 15.5, "resistivity_times_mean_free_path_along_worst_axis_1e-16_ohm_m2": 57.0}, "ground_state": {"method": "r²SCAN", "program": "dft", "energy_above_hull_meV_per_atom": 76, "magnetic_order": "antiferromagnetic", "kind_of_order_is_decided_in_this_method": false}, "notes_on_the_results": {"notes": ["The plasma frequency is 2.50 eV in the ab plane and 1.35 along c, with a root mean square of 2.18. On their own k-mesh, these sums have 0.64 states per eV and atom at the Fermi level.", "The resistivity times λ is 15.5 × 10⁻¹⁶ Ω m² in the ab plane and 57.0 along c, with a harmonic mean of 20.4.", "The remaining notes are on the crystal's structure and ground state.", "The magnetic order is undecided, since the lowest states are too close to rank with confidence. DFT often gives a metal weak moments that the real one lacks, so this one's may not be real."]}, "run_times": {"this_property": ["r²SCAN single point with band energies, 66 runs (24 atoms, 400 k-points, spin-polarised): from 64 s to 6.1 min (both of those: bands at 193 k-points) on 16 vCPUs, summing to 3.0 h.", "BoltzTraP2, band interpolation and Boltzmann transport, 5 runs (24 atoms): from 7 s (42 bands, 65 irreducible k-points) to 66 s (44 bands, 2,450 irreducible k-points) on 4 vCPUs (AMD EPYC), summing to 1.9 min.", "BoltzTraP2, band interpolation and Boltzmann transport (24 atoms, 44 bands, 6,550 irreducible k-points): 2.7 min on 32 vCPUs (AMD EPYC).", "Together these used 49 vCPU-hours."]}}